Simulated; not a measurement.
{"formula": "Sr3Zn3In", "space_group": "C2/m", "property": "orbital make-up of the electronic states", "method": {"name": "r²SCAN, with Löwdin's projections of the states", "program": "our DFT code", "known_error": "In our tests on 61 crystals, our DFT code and VASP agreed within 0.05 eV on a centre and 1 point on a share nine times in ten, but another choice of orbitals often changes a share by 10 to 60% of itself, and typically moves a centre by 0.1 eV, or by 0.3 for an early metal's d and 0.7 for a metal's p."}, "notes": ["Our DFT code projects the states on free atoms' orbitals, made orthogonal by Löwdin's method, and our own script averages over energy, so counts and shares are approximate.", "A shell's centre is the mean energy of the middle 80% of its filled states, over all its element's atoms, and its marks are the means around their 10% and 90% points. Its count includes its share of the bonds, so a formally empty shell has one too.", "In our tests against measurement (in arXiv:1505.05245 and arXiv:2007.11150), r²SCAN put the d states of Zn and Cd 1.6 to 3.2 eV too high.", "Energies are from the Fermi level, and states are counted down to −17 eV. A shell may have gaps between its marks, so its centre is a mean and needn't be a level. Weight in a distant band can pull a mark far out, and the centre too.", "Densities of states are of both spins, and are converged to about 5%, except beside narrow peaks and in dips. Those at the Fermi level are averaged over about 0.1 eV, so beside a steep edge they take in its tail.", "The rest of the states lies in shells that aren't named, such as most elements' outer s, or in no orbital, as between the atoms. Most metals' empty p shells aren't projected on, so their neighbours' counts and shares take in part of that weight.", "The empty d shell of Sr is projected on for the shares, and not for the counts.", "The d shell of Sr is wide enough to take in part of the neighbours' states, so its weight at the Fermi level can be too high.", "These states are calculated without spin–orbit coupling, which would split In 5p."], "caution": "The crystal's structure or ground state is in some doubt; see the notes after the results.", "values": {"filled_shells": {"Zn 3d": {"electrons_per_atom": 10.0, "centre_eV": -7.28, "lower_mark_eV": -7.6, "upper_mark_eV": -7.0}, "In 5s": {"electrons_per_atom": 1.7, "centre_eV": -5.34, "lower_mark_eV": -7.5, "upper_mark_eV": -2.1}, "In 5p": {"electrons_per_atom": 3.5, "centre_eV": -1.68, "lower_mark_eV": -4.8, "upper_mark_eV": -0.3}}, "states_at_the_fermi_level_per_eV_per_atom": 0.63, "mean_states_per_eV_per_atom_in_ranges_from_the_fermi_level": {"−1.5 to 0 eV": 0.55, "−0.3 to 0 eV": 0.62, "0 to 0.3 eV": 0.69, "0 to 1.5 eV": 0.66}, "shares_at_the_fermi_level_percent": {"Sr 4d": 53, "In 5p": 15, "In 5s": 1, "the rest": 31}, "states_at_the_fermi_level_per_eV_per_atom_of_its_element": {"Sr 4d": 0.78, "Zn 3d": 0.007, "In 5s": 0.03, "In 5p": 0.67}}, "structure": {"cell": {"a": 11.497, "b": 4.798, "c": 15.9, "beta": 110.21}, "sites": [["Sr", "4i", 0.0432, 0, 0.3882], ["Sr", "4i", 0.1059, 0, 0.9228], ["Sr", "4i", 0.2598, 0, 0.2316], ["Zn", "4i", 0.3756, 0, 0.4607], ["Zn", "4i", 0.4105, 0, 0.9223], ["Zn", "4i", 0.4412, 0, 0.7711], ["In", "4i", 0.2494, 0, 0.6047]], "relaxed_in": "r²SCAN", "starting_structure": "a guess, made by putting other elements into a known structure and scaling its cell"}, "ground_state": {"method": "r²SCAN", "program": "our DFT code", "energy_above_hull_meV_per_atom": 32, "magnetic_order": "ferromagnetic", "kind_of_order_is_decided_in_this_method": false}, "notes_on_the_results": {"notes": ["Within 1.5 eV of the Fermi level the density of states, per eV and atom and averaged over about 0.1 eV, is highest (0.74) at +0.30 eV. Within 1.5 eV of the Fermi level it is lowest (0.36) at the lower end of that range.", "The remaining notes are on the crystal's structure and ground state.", "Another structure of this formula, one from Alexandria in space group Cmcm, lies 16 meV per atom below the crystal.", "The magnetic order is undecided, since no order with opposed spins was tried. DFT often gives a metal weak moments that the real one lacks, so this one's may not be real."]}, "run_times": {"this_property": ["Our DFT code, r²SCAN single point with density of states, 2 runs (14 atoms, 8×8×8 k-mesh, 15×15×15 k-mesh for the density of states, spin-polarised): 9.0 to 11 min each on 16 vCPUs.", "Of these, the runs added for the analysis of the shells (methods run: r²SCAN) used 2.9 vCPU-hours.", "Of these, the runs added for the analysis of the Fermi level (methods run: r²SCAN) used 2.4 vCPU-hours.", "A calculation may also rest on runs that weren't added for it."]}}